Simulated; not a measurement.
{"material": "amorphous Ti₀.₆B₀.₄O₁.₈ on GaN", "family": "amorphous insulators on GaN and silicon carbide", "design": {"channel": "GaN", "host": "Ti", "guest": "B", "share": 0.4, "nitrogen": 0}, "what": "one periodic stack of amorphous Ti₀.₆B₀.₄O₁.₈ and GaN(0001), with two interfaces", "formula": "Ga120Ti24B16H18N120O81", "method": "Quenched from the melt with the learned potential PET-MAD, and partly relaxed in r²SCAN with the channel's inner planes held. The barriers use this stack's line-up, HSE06 edges for the channel, and dielectric-dependent PBE0 edges for the vibrating glass. The channel is two mirrored halves, whose backs are capped with hydrogen and face each other across a gap.", "check_against_measurements": {"summary": "Barriers for holes were compared with 18 photoemission values from three groups, mostly of simple oxides on GaN. A change of insulator within one group's values was 0.63 eV off, against 1.03 eV for predicting no change, but among the metal oxides alone it was hardly better than predicting no change. Barriers for electrons failed the same check (1.6 eV off, no better than no change), and oxynitrides, the interface's own dipole and the other properties are unchecked.", "properties": {"barrier for holes": {"bar": "missed, with an error in a change of 0.63 eV, where 0.5 was allowed and predicting no change gives 1.03", "least_change_taken_as_resolved": "0.65 eV"}}, "failed": {"barrier for electrons": "an error in a change of 1.63 eV, against a bar of 0.50 and 1.60 for predicting no change"}}, "known_limit": "Against 12 measured cases on GaN and SiC, ten of this method's conduction edges were within about 0.8 eV, as often high as low. MgO's was about 3 eV too low, and that of an oxide of Al and Ti 1.5 eV too high. So a change in the barrier for electrons between insulators was no better than predicting none.", "caveats": ["By our own rule, a cell is partly crystallised if its cations' strongest Bragg peak is over half a perfect crystal's. Glassy ones have 0.15 to 0.4 of it, and some lie between.", "The hybrid's gaps of these glasses can miss those of real films by about 2 eV either way. Silica's is 9.9 eV against a measured 8.9 (Afanas'ev and Stesmans, 2000), and MgO's barriers on GaN are 2.3 eV for holes and 0.1 for electrons, against a measured 1.2 and 2.8 (Supardan and colleagues, 2019)."], "against_photoemission": "This very pair wasn't compared. In the check's TiO₂ on GaN, the insulator's conduction edge over the channel's valence edge is 0.53 eV above one group's measured value, and the barrier for holes is 0.34 eV above one group's measured value. This design may miss by another amount.", "quench_ps": 13.8, "partly_crystallised": false, "strongest_bragg_peak_of_the_cations": 0.216, "barriers_ev": {"electrons": 0.83, "holes": 1.655}, "r2scan_gap_at_one_k_point_ev": 2.118, "largest_force_left_ev_angstrom": 0.079, "structure_from_learned_potential": {"lattice_angstrom": [[9.567, 5.524, 0.0], [-9.567, 5.524, 0.0], [0.0, 0.0, 45.294]], "sites_fractional": [["Ga", 0.9959, 0.5034, 0.6195], ["Ga", 0.1827, 0.8299, 0.6191], ["Ga", 0.9968, 0.9997, 0.6184], ["Ga", 0.1637, 0.3366, 0.6186], ["Ga", 0.3408, 0.6833, 0.6201], ["Ga", 0.3276, 0.1653, 0.6167], ["Ga", 0.4945, 0.5004, 0.6191], ["Ga", 0.6488, 0.8218, 0.6222], ["Ga", 0.5038, 0.0045, 0.6164], ["Ga", 0.6632, 0.3379, 0.619], ["Ga", 0.8288, 0.6807, 0.6199], ["Ga", 0.8273, 0.1653, 0.6201], ["N", 0.1631, 0.6597, 0.6034], ["N", 0.3354, 0.0027, 0.6042], ["N", 0.1599, 0.1671, 0.6038], ["N", 0.3296, 0.5064, 0.6063], ["N", 0.5009, 0.8407, 0.6021], ["N", 0.4946, 0.3333, 0.605], ["N", 0.659, 0.6652, 0.6045], ["N", 0.8245, 0.9941, 0.6072], ["N", 0.6682, 0.175, 0.6041], ["N", 0.8294, 0.5095, 0.6068], ["N", 0.0097, 0.8358, 0.6075], ["N", 0.9938, 0.3329, 0.6063], ["Ga", 0.1667, 0.6655, 0.5616], ["Ga", 0.3336, 0.9998, 0.5615], ["Ga", 0.1654, 0.1667, 0.5614], ["Ga", 0.3329, 0.5016, 0.5628], ["Ga", 0.5002, 0.8335, 0.5609], ["Ga", 0.4998, 0.3338, 0.562], ["Ga", 0.6654, 0.6669, 0.5621], ["Ga", 0.8306, 0.9985, 0.5632], ["Ga", 0.6672, 0.1678, 0.5618], ["Ga", 0.833, 0.5016, 0.5629], ["Ga", 0.0019, 0.8333, 0.5629], ["Ga", 0.9989, 0.3332, 0.5627], ["N", 0.0, 0.5, 0.548], ["N", 0.1667, 0.8333, 0.548], ["N", 0.0, 0.0, 0.548], ["N", 0.1667, 0.3333, 0.548], ["N", 0.3333, 0.6667, 0.548], ["N", 0.3333, 0.1667, 0.548], ["N", 0.5, 0.5, 0.548], ["N", 0.6667, 0.8333, 0.548], ["N", 0.5, 0.0, 0.548], ["N", 0.6667, 0.3333, 0.548], ["N", 0.8333, 0.6667, 0.548], ["N", 0.8333, 0.1667, 0.548], ["Ga", 0.0, 0.5, 0.5048], ["Ga", 0.1667, 0.8333, 0.5048], ["Ga", 0.0, 0.0, 0.5048], ["Ga", 0.1667, 0.3333, 0.5048], ["Ga", 0.3333, 0.6667, 0.5048], ["Ga", 0.3333, 0.1667, 0.5048], ["Ga", 0.5, 0.5, 0.5048], ["Ga", 0.6667, 0.8333, 0.5048], ["Ga", 0.5, 0.0, 0.5048], ["Ga", 0.6667, 0.3333, 0.5048], ["Ga", 0.8333, 0.6667, 0.5048], ["Ga", 0.8333, 0.1667, 0.5048], ["N", 0.1667, 0.6667, 0.4906], ["N", 0.3333, 1.0, 0.4906], ["N", 0.1667, 0.1667, 0.4906], ["N", 0.3333, 0.5, 0.4906], ["N", 0.5, 0.8333, 0.4906], ["N", 0.5, 0.3333, 0.4906], ["N", 0.6667, 0.6667, 0.4906], ["N", 0.8333, 1.0, 0.4906], ["N", 0.6667, 0.1667, 0.4906], ["N", 0.8333, 0.5, 0.4906], ["N", 0.0, 0.8333, 0.4906], ["N", 1.0, 0.3333, 0.4906], ["Ga", 0.1667, 0.6667, 0.4474], ["Ga", 0.3333, 1.0, 0.4474], ["Ga", 0.1667, 0.1667, 0.4474], ["Ga", 0.3333, 0.5, 0.4474], ["Ga", 0.5, 0.8333, 0.4474], ["Ga", 0.5, 0.3333, 0.4474], ["Ga", 0.6667, 0.6667, 0.4474], ["Ga", 0.8333, 1.0, 0.4474], ["Ga", 0.6667, 0.1667, 0.4474], ["Ga", 0.8333, 0.5, 0.4474], ["Ga", 0.0, 0.8333, 0.4474], ["Ga", 1.0, 0.3333, 0.4474], ["N", 0.0, 0.5, 0.4333], ["N", 0.1667, 0.8333, 0.4333], ["N", 0.0, 0.0, 0.4333], ["N", 0.1667, 0.3333, 0.4333], ["N", 0.3333, 0.6667, 0.4333], ["N", 0.3333, 0.1667, 0.4333], ["N", 0.5, 0.5, 0.4333], ["N", 0.6667, 0.8333, 0.4333], ["N", 0.5, 0.0, 0.4333], ["N", 0.6667, 0.3333, 0.4333], ["N", 0.8333, 0.6667, 0.4333], ["N", 0.8333, 0.1667, 0.4333], ["Ga", 0.0, 0.5, 0.3901], ["Ga", 0.1667, 0.8333, 0.3901], ["Ga", 0.0, 0.0, 0.3901], ["Ga", 0.1667, 0.3333, 0.3901], ["Ga", 0.3333, 0.6667, 0.3901], ["Ga", 0.3333, 0.1667, 0.3901], ["Ga", 0.5, 0.5, 0.3901], ["Ga", 0.6667, 0.8333, 0.3901], ["Ga", 0.5, 0.0, 0.3901], ["Ga", 0.6667, 0.3333, 0.3901], ["Ga", 0.8333, 0.6667, 0.3901], ["Ga", 0.8333, 0.1667, 0.3901], ["N", 0.1667, 0.6667, 0.376], ["N", 0.3333, 1.0, 0.376], ["N", 0.1667, 0.1667, 0.376], ["N", 0.3333, 0.5, 0.376], ["N", 0.5, 0.8333, 0.376], ["N", 0.5, 0.3333, 0.376], ["N", 0.6667, 0.6667, 0.376], ["N", 0.8333, 1.0, 0.376], ["N", 0.6667, 0.1667, 0.376], ["N", 0.8333, 0.5, 0.376], ["N", 0.0, 0.8333, 0.376], ["N", 1.0, 0.3333, 0.376], ["H", 0.3333, 1.0, 0.3534], ["H", 0.1667, 0.1667, 0.3534], ["H", 0.3333, 0.5, 0.3534], ["H", 0.5, 0.8333, 0.3534], ["H", 0.6667, 0.6667, 0.3534], ["H", 0.6667, 0.1667, 0.3534], ["H", 0.8333, 0.5, 0.3534], ["H", 0.0, 0.8333, 0.3534], ["H", 1.0, 0.3333, 0.3534], ["Ga", 0.9954, 0.4931, 0.9975], ["Ga", 0.1607, 0.8295, 0.9966], ["Ga", 0.0036, 0.001, 0.006], ["Ga", 0.1667, 0.3334, 0.0025], ["Ga", 0.3424, 0.6688, 0.9969], ["Ga", 0.3338, 0.1672, 0.0015], ["Ga", 0.4999, 0.4976, 0.0021], ["Ga", 0.6724, 0.8382, 0.0008], ["Ga", 0.4952, 0.0008, 0.9986], ["Ga", 0.6664, 0.3328, 0.9997], ["Ga", 0.829, 0.6653, 0.0017], ["Ga", 0.8346, 0.1655, 0.0005], ["N", 0.1679, 0.6633, 0.0101], ["N", 0.3248, 0.9934, 0.0138], ["N", 0.1704, 0.1695, 0.0162], ["N", 0.3351, 0.5026, 0.0143], ["N", 0.5031, 0.8381, 0.0133], ["N", 0.5027, 0.3327, 0.0157], ["N", 0.6655, 0.6693, 0.0152], ["N", 0.8351, 0.0023, 0.0159], ["N", 0.6662, 0.1651, 0.0136], ["N", 0.8331, 0.4999, 0.0138], ["N", 0.9986, 0.8291, 0.015], ["N", 0.998, 0.3323, 0.0149], ["Ga", 0.167, 0.6661, 0.0553], ["Ga", 0.3318, 0.9983, 0.0567], ["Ga", 0.1685, 0.1681, 0.0585], ["Ga", 0.334, 0.5014, 0.0572], ["Ga", 0.5001, 0.8342, 0.0566], ["Ga", 0.5009, 0.3332, 0.0579], ["Ga", 0.6668, 0.6674, 0.0578], ["Ga", 0.8325, 0.0005, 0.0583], ["Ga", 0.6662, 0.1662, 0.0567], ["Ga", 0.8334, 0.4993, 0.0569], ["Ga", 0.0007, 0.8317, 0.0578], ["Ga", 0.9992, 0.3334, 0.0574], ["N", 0.0, 0.5, 0.0715], ["N", 0.1667, 0.8333, 0.0715], ["N", 0.0, 0.0, 0.0715], ["N", 0.1667, 0.3333, 0.0715], ["N", 0.3333, 0.6667, 0.0715], ["N", 0.3333, 0.1667, 0.0715], ["N", 0.5, 0.5, 0.0715], ["N", 0.6667, 0.8333, 0.0715], ["N", 0.5, 0.0, 0.0715], ["N", 0.6667, 0.3333, 0.0715], ["N", 0.8333, 0.6667, 0.0715], ["N", 0.8333, 0.1667, 0.0715], ["Ga", 0.0, 0.5, 0.1147], ["Ga", 0.1667, 0.8333, 0.1147], ["Ga", 0.0, 0.0, 0.1147], ["Ga", 0.1667, 0.3333, 0.1147], ["Ga", 0.3333, 0.6667, 0.1147], ["Ga", 0.3333, 0.1667, 0.1147], ["Ga", 0.5, 0.5, 0.1147], ["Ga", 0.6667, 0.8333, 0.1147], ["Ga", 0.5, 0.0, 0.1147], ["Ga", 0.6667, 0.3333, 0.1147], ["Ga", 0.8333, 0.6667, 0.1147], ["Ga", 0.8333, 0.1667, 0.1147], ["N", 0.1667, 0.6667, 0.1288], ["N", 0.3333, 1.0, 0.1288], ["N", 0.1667, 0.1667, 0.1288], ["N", 0.3333, 0.5, 0.1288], ["N", 0.5, 0.8333, 0.1288], ["N", 0.5, 0.3333, 0.1288], ["N", 0.6667, 0.6667, 0.1288], ["N", 0.8333, 1.0, 0.1288], ["N", 0.6667, 0.1667, 0.1288], ["N", 0.8333, 0.5, 0.1288], ["N", 0.0, 0.8333, 0.1288], ["N", 1.0, 0.3333, 0.1288], ["Ga", 0.1667, 0.6667, 0.172], ["Ga", 0.3333, 1.0, 0.172], ["Ga", 0.1667, 0.1667, 0.172], ["Ga", 0.3333, 0.5, 0.172], ["Ga", 0.5, 0.8333, 0.172], ["Ga", 0.5, 0.3333, 0.172], ["Ga", 0.6667, 0.6667, 0.172], ["Ga", 0.8333, 1.0, 0.172], ["Ga", 0.6667, 0.1667, 0.172], ["Ga", 0.8333, 0.5, 0.172], ["Ga", 0.0, 0.8333, 0.172], ["Ga", 1.0, 0.3333, 0.172], ["N", 0.0, 0.5, 0.1862], ["N", 0.1667, 0.8333, 0.1862], ["N", 0.0, 0.0, 0.1862], ["N", 0.1667, 0.3333, 0.1862], ["N", 0.3333, 0.6667, 0.1862], ["N", 0.3333, 0.1667, 0.1862], ["N", 0.5, 0.5, 0.1862], ["N", 0.6667, 0.8333, 0.1862], ["N", 0.5, 0.0, 0.1862], ["N", 0.6667, 0.3333, 0.1862], ["N", 0.8333, 0.6667, 0.1862], ["N", 0.8333, 0.1667, 0.1862], ["Ga", 0.0, 0.5, 0.2294], ["Ga", 0.1667, 0.8333, 0.2294], ["Ga", 0.0, 0.0, 0.2294], ["Ga", 0.1667, 0.3333, 0.2294], ["Ga", 0.3333, 0.6667, 0.2294], ["Ga", 0.3333, 0.1667, 0.2294], ["Ga", 0.5, 0.5, 0.2294], ["Ga", 0.6667, 0.8333, 0.2294], ["Ga", 0.5, 0.0, 0.2294], ["Ga", 0.6667, 0.3333, 0.2294], ["Ga", 0.8333, 0.6667, 0.2294], ["Ga", 0.8333, 0.1667, 0.2294], ["N", 0.1667, 0.6667, 0.2435], ["N", 0.3333, 1.0, 0.2435], ["N", 0.1667, 0.1667, 0.2435], ["N", 0.3333, 0.5, 0.2435], ["N", 0.5, 0.8333, 0.2435], ["N", 0.5, 0.3333, 0.2435], ["N", 0.6667, 0.6667, 0.2435], ["N", 0.8333, 1.0, 0.2435], ["N", 0.6667, 0.1667, 0.2435], ["N", 0.8333, 0.5, 0.2435], ["N", 0.0, 0.8333, 0.2435], ["N", 1.0, 0.3333, 0.2435], ["H", 0.3333, 1.0, 0.266], ["H", 0.1667, 0.1667, 0.266], ["H", 0.3333, 0.5, 0.266], ["H", 0.5, 0.8333, 0.266], ["H", 0.6667, 0.6667, 0.266], ["H", 0.6667, 0.1667, 0.266], ["H", 0.8333, 0.5, 0.266], ["H", 0.0, 0.8333, 0.266], ["H", 1.0, 0.3333, 0.266], ["O", 0.8732, 0.7519, 0.8633], ["B", 0.5634, 0.0123, 0.9048], ["O", 0.5394, 0.8719, 0.8112], ["O", 0.8971, 0.9482, 0.7631], ["O", 0.6325, 0.17, 0.6955], ["O", 0.6163, 0.9226, 0.7063], ["O", 0.6318, 0.1471, 0.9143], ["O", 0.7159, 0.8652, 0.9597], ["O", 0.8424, 0.6143, 0.9065], ["O", 0.7613, 0.9929, 0.834], ["O", 0.6991, 0.7824, 0.8088], ["O", 0.9525, 0.7197, 0.8054], ["Ti", 0.9534, 0.7627, 0.9347], ["Ti", 0.6415, 0.5299, 0.933], ["Ti", 0.9045, 0.0205, 0.9397], ["O", 0.4442, 0.9627, 0.8874], ["O", 0.1734, 0.476, 0.8081], ["O", 0.3842, 0.3555, 0.877], ["B", 0.2762, 0.5129, 0.7045], ["B", 0.8047, 0.6268, 0.8777], ["O", 0.0112, 0.5235, 0.6591], ["Ti", 0.0593, 0.0932, 0.7887], ["O", 0.6552, 0.2092, 0.7531], ["Ti", 0.7263, 0.8937, 0.7333], ["O", 0.6632, 0.3153, 0.9582], ["O", 0.9596, 0.0715, 0.8723], ["Ti", 0.995, 0.9373, 0.8604], ["Ti", 0.8311, 0.2071, 0.7619], ["B", 0.388, 0.2064, 0.7136], ["O", 0.2113, 0.2439, 0.8036], ["Ti", 0.3142, 0.4311, 0.8013], ["O", 0.9634, 0.2049, 0.787], ["B", 0.8807, 0.8802, 0.6727], ["O", 0.6085, 0.7353, 0.7497], ["O", 0.9849, 0.9626, 0.8173], ["O", 0.3849, 0.907, 0.7114], ["O", 0.5093, 0.75, 0.6535], ["O", 0.1542, 0.3393, 0.9634], ["O", 0.1761, 0.03, 0.7711], ["Ti", 0.9158, 0.7391, 0.7201], ["O", 0.4107, 0.9528, 0.7679], ["O", 0.859, 0.8683, 0.7033], ["O", 0.4996, 0.2921, 0.6962], ["O", 0.5319, 0.5003, 0.9629], ["B", 0.9649, 0.5351, 0.6855], ["O", 0.3664, 0.1481, 0.9038], ["O", 0.6914, 0.0128, 0.7562], ["O", 0.5421, 0.0113, 0.6569], ["O", 0.794, 0.1544, 0.6605], ["O", 0.2616, 0.2001, 0.712], ["B", 0.788, 0.1258, 0.8296], ["B", 0.662, 0.8785, 0.818], ["O", 0.832, 0.1479, 0.9582], ["B", 0.1639, 0.3084, 0.9359], ["O", 0.1037, 0.803, 0.9565], ["O", 0.8777, 0.3841, 0.778], ["B", 0.5096, 0.5269, 0.686], ["Ti", 0.5438, 0.0279, 0.7308], ["O", 0.411, 0.6986, 0.9583], ["O", 0.1519, 0.4036, 0.7138], ["O", 0.6059, 0.9169, 0.9106], ["Ti", 0.2559, 0.9599, 0.7494], ["Ti", 0.1727, 0.1676, 0.6761], ["O", 0.4892, 0.485, 0.6585], ["B", 0.6647, 0.1092, 0.6702], ["O", 0.9654, 0.4579, 0.7093], ["Ti", 0.998, 0.2474, 0.8811], ["O", 0.5886, 0.4285, 0.7541], ["B", 0.8896, 0.5859, 0.8143], ["B", 0.5998, 0.2713, 0.6837], ["O", 0.469, 0.0221, 0.9594], ["Ti", 0.5613, 0.7688, 0.935], ["Ti", 0.9897, 0.3921, 0.8114], ["O", 0.3612, 0.1951, 0.9622], ["O", 0.8025, 0.7791, 0.6532], ["Ti", 0.4148, 0.8131, 0.6788], ["O", 0.8233, 0.6836, 0.7542], ["O", 0.0493, 0.1954, 0.9212], ["O", 0.0089, 0.009, 0.9656], ["O", 0.9227, 0.2414, 0.7272], ["O", 0.9034, 0.3117, 0.9026], ["O", 0.6998, 0.5158, 0.8635], ["O", 0.5005, 0.2439, 0.862], ["Ti", 0.8488, 0.7959, 0.7891], ["O", 0.9306, 0.8972, 0.9153], ["O", 0.9129, 0.6237, 0.6914], ["Ti", 0.5778, 0.4016, 0.8352], ["O", 0.8117, 0.6624, 0.9602], ["O", 0.1788, 0.3712, 0.8724], ["O", 0.539, 0.2575, 0.8035], ["O", 0.2985, 0.6371, 0.6955], ["O", 0.9039, 0.2428, 0.842], ["O", 0.2809, 0.3882, 0.9193], ["Ti", 0.8138, 0.287, 0.9382], ["Ti", 0.5084, 0.0196, 0.8037], ["O", 0.1679, 0.9693, 0.8661], ["O", 0.3842, 0.9974, 0.8298], ["O", 0.3919, 0.4904, 0.7058], ["O", 0.603, 0.6512, 0.9142], ["O", 0.6672, 0.3363, 0.6593], ["O", 0.0998, 0.8367, 0.7281], ["O", 0.4746, 0.4731, 0.8219], ["O", 0.1644, 0.3047, 0.6585], ["O", 0.3718, 0.4814, 0.7643], ["O", 0.9386, 0.4361, 0.959], ["B", 0.4535, 0.2865, 0.8902], ["O", 0.7458, 0.5006, 0.8079], ["Ti", 0.4814, 0.1728, 0.9402], ["Ti", 0.6698, 0.3552, 0.7768], ["Ti", 0.5319, 0.546, 0.7409], ["O", 0.5573, 0.364, 0.912], ["O", 0.403, 0.1198, 0.7324], ["O", 0.7049, 0.1504, 0.8111], ["Ti", 0.3614, 0.0457, 0.8686], ["B", 0.2845, 0.3738, 0.8895], ["O", 0.6253, 0.5875, 0.7033], ["B", 0.0159, 0.3718, 0.7158], ["O", 0.9594, 0.5265, 0.8271], ["O", 0.9932, 0.0046, 0.6622], ["O", 0.2804, 0.1245, 0.6558], ["O", 0.2906, 0.7994, 0.6498]]}, "structure_after_r2scan": {"lattice_angstrom": [[9.567, 5.524, 0.0], [-9.567, 5.524, 0.0], [0.0, 0.0, 45.294]], "sites_fractional": [["Ga", 0.9976, 0.4987, 0.6196], ["Ga", 0.1835, 0.829, 0.6179], ["Ga", 0.0008, 0.9993, 0.6179], ["Ga", 0.1669, 0.3347, 0.6196], ["Ga", 0.3344, 0.6786, 0.6185], ["Ga", 0.3314, 0.1649, 0.6167], ["Ga", 0.5001, 0.5018, 0.6189], ["Ga", 0.6532, 0.8234, 0.621], ["Ga", 0.5069, 0.0022, 0.6172], ["Ga", 0.6654, 0.3362, 0.6192], ["Ga", 0.8343, 0.6781, 0.6197], ["Ga", 0.8311, 0.1645, 0.6196], ["N", 0.1605, 0.6583, 0.6029], ["N", 0.3388, 0.0009, 0.6046], ["N", 0.1643, 0.167, 0.604], ["N", 0.3327, 0.5057, 0.6068], ["N", 0.5007, 0.8365, 0.6024], ["N", 0.4977, 0.333, 0.6049], ["N", 0.6652, 0.6669, 0.6045], ["N", 0.8282, 0.993, 0.6069], ["N", 0.6703, 0.173, 0.6042], ["N", 0.8327, 0.5069, 0.607], ["N", 0.0131, 0.8362, 0.6064], ["N", 0.9981, 0.3307, 0.606], ["Ga", 0.1658, 0.6653, 0.561], ["Ga", 0.3343, 0.9999, 0.5615], ["Ga", 0.166, 0.167, 0.5615], ["Ga", 0.3332, 0.5012, 0.5628], ["Ga", 0.5005, 0.8336, 0.5609], ["Ga", 0.5004, 0.3337, 0.562], ["Ga", 0.6663, 0.6672, 0.5621], ["Ga", 0.8313, 0.9984, 0.5629], ["Ga", 0.6674, 0.1677, 0.5618], ["Ga", 0.8335, 0.5014, 0.563], ["Ga", 0.002, 0.8334, 0.5624], ["Ga", 0.9997, 0.3328, 0.5626], ["N", 0.0, 0.5, 0.548], ["N", 0.1667, 0.8333, 0.548], ["N", 0.0, 0.0, 0.548], ["N", 0.1667, 0.3333, 0.548], ["N", 0.3333, 0.6667, 0.548], ["N", 0.3333, 0.1667, 0.548], ["N", 0.5, 0.5, 0.548], ["N", 0.6667, 0.8333, 0.548], ["N", 0.5, 0.0, 0.548], ["N", 0.6667, 0.3333, 0.548], ["N", 0.8333, 0.6667, 0.548], ["N", 0.8333, 0.1667, 0.548], ["Ga", 0.0, 0.5, 0.5048], ["Ga", 0.1667, 0.8333, 0.5048], ["Ga", 0.0, 0.0, 0.5048], ["Ga", 0.1667, 0.3333, 0.5048], ["Ga", 0.3333, 0.6667, 0.5048], ["Ga", 0.3333, 0.1667, 0.5048], ["Ga", 0.5, 0.5, 0.5048], ["Ga", 0.6667, 0.8333, 0.5048], ["Ga", 0.5, 0.0, 0.5048], ["Ga", 0.6667, 0.3333, 0.5048], ["Ga", 0.8333, 0.6667, 0.5048], ["Ga", 0.8333, 0.1667, 0.5048], ["N", 0.1667, 0.6667, 0.4906], ["N", 0.3333, 1.0, 0.4906], ["N", 0.1667, 0.1667, 0.4906], ["N", 0.3333, 0.5, 0.4906], ["N", 0.5, 0.8333, 0.4906], ["N", 0.5, 0.3333, 0.4906], ["N", 0.6667, 0.6667, 0.4906], ["N", 0.8333, 1.0, 0.4906], ["N", 0.6667, 0.1667, 0.4906], ["N", 0.8333, 0.5, 0.4906], ["N", 0.0, 0.8333, 0.4906], ["N", 1.0, 0.3333, 0.4906], ["Ga", 0.1667, 0.6667, 0.4474], ["Ga", 0.3333, 1.0, 0.4474], ["Ga", 0.1667, 0.1667, 0.4474], ["Ga", 0.3333, 0.5, 0.4474], ["Ga", 0.5, 0.8333, 0.4474], ["Ga", 0.5, 0.3333, 0.4474], ["Ga", 0.6667, 0.6667, 0.4474], ["Ga", 0.8333, 1.0, 0.4474], ["Ga", 0.6667, 0.1667, 0.4474], ["Ga", 0.8333, 0.5, 0.4474], ["Ga", 0.0, 0.8333, 0.4474], ["Ga", 1.0, 0.3333, 0.4474], ["N", 0.0, 0.5, 0.4333], ["N", 0.1667, 0.8333, 0.4333], ["N", 0.0, 0.0, 0.4333], ["N", 0.1667, 0.3333, 0.4333], ["N", 0.3333, 0.6667, 0.4333], ["N", 0.3333, 0.1667, 0.4333], ["N", 0.5, 0.5, 0.4333], ["N", 0.6667, 0.8333, 0.4333], ["N", 0.5, 0.0, 0.4333], ["N", 0.6667, 0.3333, 0.4333], ["N", 0.8333, 0.6667, 0.4333], ["N", 0.8333, 0.1667, 0.4333], ["Ga", 0.0, 0.5, 0.3901], ["Ga", 0.1667, 0.8333, 0.3901], ["Ga", 0.0, 0.0, 0.3901], ["Ga", 0.1667, 0.3333, 0.3901], ["Ga", 0.3333, 0.6667, 0.3901], ["Ga", 0.3333, 0.1667, 0.3901], ["Ga", 0.5, 0.5, 0.3901], ["Ga", 0.6667, 0.8333, 0.3901], ["Ga", 0.5, 0.0, 0.3901], ["Ga", 0.6667, 0.3333, 0.3901], ["Ga", 0.8333, 0.6667, 0.3901], ["Ga", 0.8333, 0.1667, 0.3901], ["N", 0.1667, 0.6667, 0.376], ["N", 0.3333, 1.0, 0.376], ["N", 0.1667, 0.1667, 0.376], ["N", 0.3333, 0.5, 0.376], ["N", 0.5, 0.8333, 0.376], ["N", 0.5, 0.3333, 0.376], ["N", 0.6667, 0.6667, 0.376], ["N", 0.8333, 1.0, 0.376], ["N", 0.6667, 0.1667, 0.376], ["N", 0.8333, 0.5, 0.376], ["N", 0.0, 0.8333, 0.376], ["N", 1.0, 0.3333, 0.376], ["H", 0.3333, 1.0, 0.3534], ["H", 0.1667, 0.1667, 0.3534], ["H", 0.3333, 0.5, 0.3534], ["H", 0.5, 0.8333, 0.3534], ["H", 0.6667, 0.6667, 0.3534], ["H", 0.6667, 0.1667, 0.3534], ["H", 0.8333, 0.5, 0.3534], ["H", 0.0, 0.8333, 0.3534], ["H", 1.0, 0.3333, 0.3534], ["Ga", 0.9957, 0.493, 0.9974], ["Ga", 0.1604, 0.8297, 0.9969], ["Ga", 0.0033, 0.0017, 0.0066], ["Ga", 0.1666, 0.3329, 0.0025], ["Ga", 0.343, 0.6693, 0.9969], ["Ga", 0.3341, 0.1667, 0.0012], ["Ga", 0.5002, 0.4968, 0.0021], ["Ga", 0.6712, 0.837, 0.0023], ["Ga", 0.4958, 0.0009, 0.9989], ["Ga", 0.6666, 0.3322, 0.9997], ["Ga", 0.8287, 0.6644, 0.0019], ["Ga", 0.834, 0.1656, 0.0009], ["N", 0.1683, 0.6634, 0.0101], ["N", 0.3253, 0.9935, 0.0138], ["N", 0.1718, 0.17, 0.0163], ["N", 0.3354, 0.5025, 0.014], ["N", 0.5024, 0.8375, 0.0136], ["N", 0.5027, 0.3318, 0.0155], ["N", 0.6653, 0.6678, 0.0154], ["N", 0.8346, 0.0026, 0.0164], ["N", 0.666, 0.1651, 0.0139], ["N", 0.8334, 0.4993, 0.0138], ["N", 0.9978, 0.829, 0.0151], ["N", 0.9983, 0.3325, 0.0149], ["Ga", 0.167, 0.666, 0.0553], ["Ga", 0.3318, 0.9985, 0.0567], ["Ga", 0.169, 0.1685, 0.0586], ["Ga", 0.334, 0.5014, 0.0571], ["Ga", 0.4996, 0.8341, 0.0568], ["Ga", 0.5008, 0.333, 0.0578], ["Ga", 0.6666, 0.6669, 0.058], ["Ga", 0.8325, 0.0008, 0.0587], ["Ga", 0.6661, 0.1663, 0.0569], ["Ga", 0.8334, 0.4991, 0.0569], ["Ga", 0.0004, 0.8315, 0.0579], ["Ga", 0.9992, 0.3335, 0.0574], ["N", 0.0, 0.5, 0.0715], ["N", 0.1667, 0.8333, 0.0715], ["N", 0.0, 0.0, 0.0715], ["N", 0.1667, 0.3333, 0.0715], ["N", 0.3333, 0.6667, 0.0715], ["N", 0.3333, 0.1667, 0.0715], ["N", 0.5, 0.5, 0.0715], ["N", 0.6667, 0.8333, 0.0715], ["N", 0.5, 0.0, 0.0715], ["N", 0.6667, 0.3333, 0.0715], ["N", 0.8333, 0.6667, 0.0715], ["N", 0.8333, 0.1667, 0.0715], ["Ga", 0.0, 0.5, 0.1147], ["Ga", 0.1667, 0.8333, 0.1147], ["Ga", 0.0, 0.0, 0.1147], ["Ga", 0.1667, 0.3333, 0.1147], ["Ga", 0.3333, 0.6667, 0.1147], ["Ga", 0.3333, 0.1667, 0.1147], ["Ga", 0.5, 0.5, 0.1147], ["Ga", 0.6667, 0.8333, 0.1147], ["Ga", 0.5, 0.0, 0.1147], ["Ga", 0.6667, 0.3333, 0.1147], ["Ga", 0.8333, 0.6667, 0.1147], ["Ga", 0.8333, 0.1667, 0.1147], ["N", 0.1667, 0.6667, 0.1288], ["N", 0.3333, 1.0, 0.1288], ["N", 0.1667, 0.1667, 0.1288], ["N", 0.3333, 0.5, 0.1288], ["N", 0.5, 0.8333, 0.1288], ["N", 0.5, 0.3333, 0.1288], ["N", 0.6667, 0.6667, 0.1288], ["N", 0.8333, 1.0, 0.1288], ["N", 0.6667, 0.1667, 0.1288], ["N", 0.8333, 0.5, 0.1288], ["N", 0.0, 0.8333, 0.1288], ["N", 1.0, 0.3333, 0.1288], ["Ga", 0.1667, 0.6667, 0.172], ["Ga", 0.3333, 1.0, 0.172], ["Ga", 0.1667, 0.1667, 0.172], ["Ga", 0.3333, 0.5, 0.172], ["Ga", 0.5, 0.8333, 0.172], ["Ga", 0.5, 0.3333, 0.172], ["Ga", 0.6667, 0.6667, 0.172], ["Ga", 0.8333, 1.0, 0.172], ["Ga", 0.6667, 0.1667, 0.172], ["Ga", 0.8333, 0.5, 0.172], ["Ga", 0.0, 0.8333, 0.172], ["Ga", 1.0, 0.3333, 0.172], ["N", 0.0, 0.5, 0.1862], ["N", 0.1667, 0.8333, 0.1862], ["N", 0.0, 0.0, 0.1862], ["N", 0.1667, 0.3333, 0.1862], ["N", 0.3333, 0.6667, 0.1862], ["N", 0.3333, 0.1667, 0.1862], ["N", 0.5, 0.5, 0.1862], ["N", 0.6667, 0.8333, 0.1862], ["N", 0.5, 0.0, 0.1862], ["N", 0.6667, 0.3333, 0.1862], ["N", 0.8333, 0.6667, 0.1862], ["N", 0.8333, 0.1667, 0.1862], ["Ga", 0.0, 0.5, 0.2294], ["Ga", 0.1667, 0.8333, 0.2294], ["Ga", 0.0, 0.0, 0.2294], ["Ga", 0.1667, 0.3333, 0.2294], ["Ga", 0.3333, 0.6667, 0.2294], ["Ga", 0.3333, 0.1667, 0.2294], ["Ga", 0.5, 0.5, 0.2294], ["Ga", 0.6667, 0.8333, 0.2294], ["Ga", 0.5, 0.0, 0.2294], ["Ga", 0.6667, 0.3333, 0.2294], ["Ga", 0.8333, 0.6667, 0.2294], ["Ga", 0.8333, 0.1667, 0.2294], ["N", 0.1667, 0.6667, 0.2435], ["N", 0.3333, 1.0, 0.2435], ["N", 0.1667, 0.1667, 0.2435], ["N", 0.3333, 0.5, 0.2435], ["N", 0.5, 0.8333, 0.2435], ["N", 0.5, 0.3333, 0.2435], ["N", 0.6667, 0.6667, 0.2435], ["N", 0.8333, 1.0, 0.2435], ["N", 0.6667, 0.1667, 0.2435], ["N", 0.8333, 0.5, 0.2435], ["N", 0.0, 0.8333, 0.2435], ["N", 1.0, 0.3333, 0.2435], ["H", 0.3333, 1.0, 0.266], ["H", 0.1667, 0.1667, 0.266], ["H", 0.3333, 0.5, 0.266], ["H", 0.5, 0.8333, 0.266], ["H", 0.6667, 0.6667, 0.266], ["H", 0.6667, 0.1667, 0.266], ["H", 0.8333, 0.5, 0.266], ["H", 0.0, 0.8333, 0.266], ["H", 1.0, 0.3333, 0.266], ["O", 0.9015, 0.7583, 0.8651], ["B", 0.5798, 0.0148, 0.9061], ["O", 0.5687, 0.8419, 0.8117], ["O", 0.9318, 0.948, 0.7602], ["O", 0.6486, 0.1704, 0.6957], ["O", 0.6528, 0.9358, 0.7064], ["O", 0.6386, 0.1503, 0.9145], ["O", 0.7133, 0.8589, 0.9617], ["O", 0.8451, 0.6087, 0.907], ["O", 0.7935, 0.9764, 0.8335], ["O", 0.74, 0.7691, 0.8075], ["O", 0.987, 0.7177, 0.8073], ["Ti", 0.9521, 0.7574, 0.9351], ["Ti", 0.6411, 0.526, 0.933], ["Ti", 0.8937, 0.0136, 0.9412], ["O", 0.457, 0.9532, 0.8896], ["O", 0.1994, 0.4622, 0.809], ["O", 0.3815, 0.3418, 0.8765], ["B", 0.3067, 0.5101, 0.7054], ["B", 0.8214, 0.6303, 0.8779], ["O", 0.027, 0.4982, 0.6589], ["Ti", 0.0934, 0.0878, 0.7833], ["O", 0.6859, 0.2072, 0.7529], ["Ti", 0.7656, 0.9012, 0.7321], ["O", 0.6648, 0.3133, 0.9584], ["O", 0.0086, 0.0722, 0.871], ["Ti", 0.0279, 0.9367, 0.8554], ["Ti", 0.8599, 0.2003, 0.7628], ["B", 0.4012, 0.1973, 0.7145], ["O", 0.2533, 0.2461, 0.7925], ["Ti", 0.3454, 0.4316, 0.7981], ["O", 0.99, 0.196, 0.7878], ["B", 0.9036, 0.8741, 0.6722], ["O", 0.6566, 0.74, 0.7478], ["O", 0.0222, 0.9652, 0.8133], ["O", 0.4119, 0.9032, 0.7121], ["O", 0.5477, 0.7668, 0.656], ["O", 0.1494, 0.3325, 0.9635], ["O", 0.1969, 0.9994, 0.7697], ["Ti", 0.9463, 0.7306, 0.7179], ["O", 0.4421, 0.9424, 0.7669], ["O", 0.8925, 0.8663, 0.7031], ["O", 0.5107, 0.2874, 0.6969], ["O", 0.5314, 0.4941, 0.9629], ["B", 0.989, 0.5199, 0.6854], ["O", 0.3776, 0.1409, 0.9024], ["O", 0.7195, 0.0079, 0.7572], ["O", 0.5502, 0.0118, 0.6573], ["O", 0.8035, 0.1514, 0.66], ["O", 0.2725, 0.1856, 0.7129], ["B", 0.814, 0.1073, 0.8286], ["B", 0.6966, 0.8591, 0.8175], ["O", 0.8291, 0.1494, 0.959], ["B", 0.1629, 0.295, 0.9368], ["O", 0.1034, 0.8059, 0.9573], ["O", 0.9049, 0.3746, 0.7798], ["B", 0.5375, 0.5246, 0.6858], ["Ti", 0.5762, 0.0282, 0.7307], ["O", 0.4141, 0.6991, 0.9582], ["O", 0.1853, 0.4001, 0.7162], ["O", 0.6358, 0.9308, 0.9124], ["Ti", 0.286, 0.9424, 0.7469], ["Ti", 0.1837, 0.1642, 0.6768], ["O", 0.513, 0.4888, 0.658], ["B", 0.6754, 0.1078, 0.6701], ["O", 0.0002, 0.4542, 0.7103], ["Ti", 0.0075, 0.2359, 0.8822], ["O", 0.6142, 0.4282, 0.755], ["B", 0.9212, 0.5808, 0.8151], ["B", 0.6115, 0.2683, 0.684], ["O", 0.4755, 0.0207, 0.9594], ["Ti", 0.5657, 0.7695, 0.9354], ["Ti", 0.0157, 0.3812, 0.8127], ["O", 0.3614, 0.1886, 0.9617], ["O", 0.829, 0.7642, 0.655], ["Ti", 0.4349, 0.8084, 0.6783], ["O", 0.8672, 0.6773, 0.7536], ["O", 0.0464, 0.1853, 0.9218], ["O", 0.0072, 0.0185, 0.9667], ["O", 0.9543, 0.2354, 0.728], ["O", 0.906, 0.2976, 0.902], ["O", 0.7183, 0.5242, 0.8622], ["O", 0.5153, 0.2452, 0.8614], ["Ti", 0.8907, 0.7915, 0.787], ["O", 0.9128, 0.8846, 0.919], ["O", 0.9347, 0.6069, 0.6905], ["Ti", 0.6041, 0.3998, 0.8344], ["O", 0.8101, 0.6549, 0.9605], ["O", 0.1833, 0.372, 0.8759], ["O", 0.5716, 0.2615, 0.8036], ["O", 0.3253, 0.6321, 0.6958], ["O", 0.9212, 0.2271, 0.8419], ["O", 0.2849, 0.3647, 0.9212], ["Ti", 0.8186, 0.2889, 0.9378], ["Ti", 0.5372, 0.9874, 0.8032], ["O", 0.1973, 0.9592, 0.8622], ["O", 0.4319, 0.9931, 0.8304], ["O", 0.4227, 0.4887, 0.7062], ["O", 0.6032, 0.6494, 0.9148], ["O", 0.676, 0.3317, 0.6592], ["O", 0.1301, 0.8261, 0.724], ["O", 0.4951, 0.4648, 0.8212], ["O", 0.1787, 0.3038, 0.6594], ["O", 0.411, 0.5097, 0.7633], ["O", 0.9422, 0.4385, 0.9586], ["B", 0.4595, 0.2817, 0.8891], ["O", 0.7796, 0.4987, 0.8077], ["Ti", 0.4848, 0.1698, 0.9401], ["Ti", 0.6987, 0.3529, 0.7768], ["Ti", 0.5663, 0.5485, 0.7402], ["O", 0.5601, 0.3625, 0.9113], ["O", 0.4247, 0.1154, 0.7332], ["O", 0.7276, 0.1267, 0.8099], ["Ti", 0.387, 0.0419, 0.8679], ["B", 0.2878, 0.3615, 0.8911], ["O", 0.6554, 0.5817, 0.7025], ["B", 0.0484, 0.3664, 0.7169], ["O", 0.9888, 0.5192, 0.8281], ["O", 0.0045, 0.0036, 0.661], ["O", 0.2936, 0.1264, 0.6562], ["O", 0.305, 0.7866, 0.6495]]}, "definitions": "The barrier for holes is the channel's valence edge less the insulator's, and that for electrons is the insulator's conduction edge less the channel's. By our own rule, the glass's valence edge passes over one filled level for every 20 anions, which in oxides usually puts it 0.2 to 0.7 eV under the highest, and with nitrogen can put it further. Its conduction edge passes over up to as many empty levels that are spread over fewer than ten atoms.", "run_times": ["r²SCAN and HSE06 on the channel's crystal (4 atoms): 11 s on 16 vCPUs (Intel Xeon).", "melt, quench and vibrations of the glass with PET-MAD, 6 runs (112 atoms): 1,179 to 2,327 s each on 4 vCPUs (AMD EPYC, Intel Xeon).", "r²SCAN relaxation of the glass in the DFT code, 6 runs (112 atoms): 218 to 705 s each on 16 vCPUs (AMD EPYC, Intel Xeon).", "levels of the glass in the DFT code, once with HSE06 and twice with dielectric-dependent PBE0, 6 runs (112 atoms): 315 to 599 s each on 16 vCPUs (AMD EPYC).", "melt and quench of the insulator on the channel with PET-MAD, 10 runs (289 atoms): 810 to 5,289 s each on 16 vCPUs (AMD EPYC, Intel Xeon).", "r²SCAN relaxation of the stack in the DFT code, 10 runs (379 atoms): 434 to 1,905 s each on 16 vCPUs (Intel Xeon)."]}